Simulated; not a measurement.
{"formula": "Fe2Al9", "space_group": "P2_1/c", "property": "magnetic ground state among collinear orders", "method": {"name": "r²SCAN", "program": "dft", "known_error": "On metals of V to Ni other than oxides and halides in our tests, it told rightly whether a magnet has a net moment or is an antiferromagnet in 82 of 96, made strong magnets' net moments 14% too large on average, and gave moments to 13 of 22 that have no magnetic order."}, "notes": ["The moments are spins alone, and a site's is that within a sphere whose radius is about 0.4 of its atom's shortest bond.", "Moments that are too large can reverse the polarisation's sign, as they do in iron.", "r²SCAN puts the magnetic metals Cr, Fe and Co too low in energy beside many of their compounds, so one that has been made can seem unstable, most of all where that element is among its competing phases.", "In our tests r²SCAN made most magnetic metals' net moments too large, a few by over half. A weak moment can be several times too large, and even a large one may not be real."], "caution": "Some of these results are doubtful; see the notes after them.", "structure": {"cell": {"a": 6.089, "b": 6.326, "c": 8.601, "beta": 95.08}, "sites": [["Fe", "4e", 0.263, 0.1173, 0.834], ["Al", "2a", 0, 0, 0], ["Al", "4e", 0.0755, 0.6928, 0.2247], ["Al", "4e", 0.2212, 0.1196, 0.5454], ["Al", "4e", 0.3906, 0.6875, 0.4941], ["Al", "4e", 0.4178, 0.0471, 0.2703]], "relaxed_in": "r²SCAN", "starting_structure": "a calculated one from the Materials Project"}, "values": {"magnetic_order": "ferromagnetic", "kind_of_order_is_decided_in_this_method": false, "net_moment_μB_per_formula_unit": 0.88, "magnetisation_T": 0.062, "site_moments_μB": {"Fe": 0.44}, "spin_polarisation_at_fermi_level_percent": -18, "list_of_orders": [{"order": "parallel spins", "energy_meV_per_magnetic_atom": 0}, {"order": "spins opposed in none of the Fe–Fe pairs at 4.15 Å and half at 4.60 Å (0.5 μB on Fe)", "energy_meV_per_magnetic_atom": 4.3}, {"order": "spins opposed in none of the Fe–Fe pairs at 4.15 Å and all at 4.60 Å (0.2 μB on Fe)", "energy_meV_per_magnetic_atom": 9.7}, {"order": "spins opposed in all of the Fe–Fe pairs at 4.15 Å and none at 4.60 Å", "energy_meV_per_magnetic_atom": 9.9}]}, "ground_state": {"method": "r²SCAN", "program": "dft", "energy_above_hull_meV_per_atom": 35}, "notes_on_the_results": {"notes": ["By their coarse meshes of k-points, the list's energies can be several meV off.", "The polarisation is averaged over about 0.1 eV, and is negative since it favours the minority spin.", "The magnetic order is undecided, since the lowest states are too close to rank with confidence. One of them has opposed spins and no net moment, and the values are for another. DFT often gives a metal weak moments that the real one lacks, so this one's may not be real.", "This is the lowest state found from 19 collinear starts. The list's distances and energies, per Fe, are from rougher runs with fewer k-points, on the structure relaxed from parallel spins. With the full k-points, and relaxed only where that promised a gain, the best other state lies 4.0 meV per Fe higher. The list leaves out the state without moments, which lies at +10.3."]}}